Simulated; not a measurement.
{"property": "capture of carriers at a defect's level", "host": "β-Si₃N₄", "formula": "Si3N4", "space_group": "P6_3/m", "defect": "Al on a site of Si next to an interstitial O", "symbol": "Al_Si–O_i", "level": "(-1/-2)", "method": "Every value is calculated by DFT, and not measured, in our plane-wave PAW DFT code. Each is under its method's name: the screened hybrid HSE06; DD-r²SCAN, which is r²SCAN with a share of 1/ε∞ = 0.248 of unscreened exact exchange; the middle-range hybrid HISS; or plain r²SCAN, whose gap is too narrow. The cell has 168 sites, on r²SCAN's lattice, with one mean-value k-point and smooth cutoffs centred on 510 eV (HSE06 and HISS) and 540 eV (DD-r²SCAN and r²SCAN). Each charge's start came from a search of many sites, shapes and spins in r²SCAN and HSE06, on an earlier build. HSE06 relaxed those starts. To find two states that a downhill path joins, one charge's structure is then given the other charge and relaxed. Each method relaxed both states at those spins, and followed each along the line through the minima, with closed shells kept unpolarised. Lower electronic states were searched for at both minima's structures, and not at the other points. The points take a looser SCF tolerance than the default, which moved a test's energy by under 0.2 meV. Where the carrier leaves its orbital on the defect, the difference of the two curves is extended as a straight line. Levels have Kumagai and Oba's correction (Phys. Rev. B 89, 195205), and count from that method's own band edges. The ions beyond the cell are added, as a second vibration that a point charge displaces, to the relaxation energies, Huang–Rhys factors, light, barriers and cross-sections. Cross-sections follow Alkauskas, Yan and Van de Walle (Phys. Rev. B 90, 075202), on each method's anharmonic curves. All take HSE06's electron–phonon coupling with the bands within 26 meV of the edge, uncorrected for the cell's charge, and a point charge's Sommerfeld factor at HSE06's harmonic mean mass. That analysis is by our own code. There is no spin–orbit coupling, dispersion term, vibrational entropy or narrowing of the gap by vibrations.", "lab_check": {"result": "This kind missed most of the marks that were set before it was compared with measurements. Only its levels passed. The figures are HSE06's, mostly for Si, Ge and GaN, and no gate oxide or silicon nitride was checked.", "levels": "Passed in HSE06 and DD-r²SCAN, and missed in the other two. 55 of 57 were found, and missed by 0.13 eV on average (10% of the gap), and by up to 0.67. DD-r²SCAN's missed by 0.13, HISS's by 0.18 and r²SCAN's by 0.28. Differences within a host missed by 0.14 eV, which is 90% of their mean size, though those over 0.2 eV had the right sign in 93% of pairs. The only three in oxides (Ga₂O₃ and ZnO) were all about 0.4 eV too shallow (34 to 71% of their depth). HSE06's gaps of GaN and AlN are 8% too narrow, and the other hybrids' 5 to 16% too wide. Oxides' gaps may be further off.", "relaxation_energies": "Missed. 20 were too large by 0.17 eV on average (53% of the measured mean), as an offset and not a factor, and the other hybrids' were larger still. In GaN about 0.07 eV of that comes from how the measured ones are defined. Changes within a host were good to 28%, and those over 0.1 eV had the right sign in 96% of pairs. Ten phonon energies were 37% too low, largely as they leave out the ions beyond the cell.", "light": "Missed. All 16 energies were too low, by 0.45 eV on average (17%; DD-r²SCAN's missed by 12% and HISS's by 11%) and by up to 1.3 in ZnO, though changes over 0.2 eV within a host all had the right sign. Ten widths in GaN were within 11% on average, but their order was unreliable.", "cross_sections": "Missed badly. 30 of 44 got a value. The 16 that release under three times their relaxation energy were off by a median factor of 10, and by up to 10⁵. The other 14 were off by a median factor of about 6,000, and by up to 10¹⁰ or more, nearly all too low, as were all 7 at attractive centres.", "barriers": "Missed. The cross-sections' own had a value for only 11, which missed by 0.02 eV on average, or as much as their size. Of the 16 classical barriers on the curves, 8 were under 0.1 eV, and the rest were 0.12 to 2.3 eV. So a high barrier or a small cross-section here doesn't show that the real capture is slow."}, "known_error": "A random sample, of 69 levels of 25 defects, was repeated in HSE06 in a cell about twice as large, at one k-point. In gaps over 2 eV the levels moved by 0.3% of the gap on average, the relaxation energies by 1.5% of their mean and the barriers by 5% of theirs. In narrower gaps those were 1.3%, 7% and 27%, the last mostly in a few cases. Cross-sections typically moved under twofold, but at worst by over 10⁵ (in Ge). By the later, fuller set of those repeats, about one in nine distances between the minima, and one in seven Huang–Rhys factors, moved by 10% or more. Searching 26 crossings in all coordinates changed their barriers by about 20% of their mean, and lowered 5 by over 0.1 eV. In a small cell, VASP's HSE06 repeated 172 sums of the two relaxation energies to 0.3% of their mean in the wider gaps, and to 0.5% in the narrower. In one more it ended in another electronic state, and was 55% higher. A barrier that rests on an extended curve is rough. Searching 61 defects again, with three times the random moves, found a lower state at 7 of their 183 stable charges (4%).", "definitions": "Q is the mass-weighted distance along the straight line from the higher charge's minimum (x = 0) to the lower's (x = 1). A charge's relaxation energy is its energy at the other's structure above its own minimum. Its phonon energy is from the cell's curvature along Q about that minimum, and its Huang–Rhys factor counts the phonons in its relaxation. A barrier on the curves is the least classical energy at which the two states meet, with the carrier at its band's edge. Tunnelling or a crossing off the line can make a real activation energy far lower, and a repulsive centre's field adds to it. Marcus's is (released − λ)²/4λ, for the mean relaxation energy λ, where the two are within twofold. A capture is inverted if it releases more than the final charge's relaxation energy. Light's energies are vertical ones, between the level and that band's edge. They're given where they lie in the gap and both charges keep the carrier on the defect, and don't show that it glows. A width is at half height, for a Gaussian. It takes one vibration along the line for all those in the cell, and so is narrower than they would give wherever soft and stiff ones both take part. A cross-section is for direct capture by many phonons alone, into one final structure, and is the coefficient over √(3kT/m), with the density-of-states mass. It leaves out capture through excited or hydrogen-like states, other vibrations, Auger capture and light, so a real one can be far larger. The carrier is taken to be in its band, though many oxides trap holes by themselves. A host's atom between the sites, with an empty site beside it, has sometimes just swung aside by about 1 Å, with its bonds whole. A small v is a vacancy.", "notes_with_values_in_HSE06_unless_they_name_another_method": ["Some of these results are doubtful; see the notes after them."], "band_gap_eV": {"HSE06": 5.77, "DD-r²SCAN": 6.95, "HISS": 6.62, "r²SCAN": 4.99}, "level_above_valence_band_eV": {"HSE06": 3.61, "DD-r²SCAN": 3.98, "HISS": 4.12, "r²SCAN": 2.78}, "distance_between_the_minima_u½Å": {"HSE06": 2.79, "DD-r²SCAN": 2.96, "HISS": 3.03, "r²SCAN": 2.75}, "longest_move_of_an_atom_Å": {"HSE06": 0.5, "DD-r²SCAN": 0.56, "HISS": 0.58, "r²SCAN": 0.49}, "part_of_each_relaxation_energy_from_ions_beyond_the_cell_eV": 0.21, "states": [{"charge": -1, "net_spin_μB": 0, "structure_in_HSE06": "One O lies between the sites, with 1 N at 1.48 Å and 1 Al at 1.87 Å. One Al lies on a 4-fold site of Si, with 4 N at 1.84 to 1.95 Å and 1 O at 1.87 Å. Those two atoms are 1.87 Å apart.", "relaxation_energy_eV": {"HSE06": 3.01, "DD-r²SCAN": 3.21, "HISS": 3.53, "r²SCAN": 2.44}, "phonon_energy_meV": {"HSE06": 95, "DD-r²SCAN": 95, "HISS": 101, "r²SCAN": 88}, "Huang_Rhys_factor": {"HSE06": 31.0, "DD-r²SCAN": 33.0, "HISS": 34.0, "r²SCAN": 27.0}}, {"charge": -2, "net_spin_μB": 1, "structure_in_HSE06": "One O lies between the sites, with 1 Al at 1.87 Å, 7 N at 2.26 to 2.91 Å and 3 Si at 2.82 to 2.86 Å. One Al lies 0.31 Å from a 4-fold site of Si, with 1 O at 1.87 Å and 4 N at 1.87 to 2.01 Å. Those two atoms are 1.87 Å apart.", "relaxation_is_a_rough_one_from_an_extended_curve_in": "HSE06, DD-r²SCAN, HISS and r²SCAN", "relaxation_energy_eV": {"HSE06": 3.84, "DD-r²SCAN": 4.18, "HISS": 4.4, "r²SCAN": 3.58}, "phonon_energy_meV": {"HSE06": 48, "DD-r²SCAN": 46, "HISS": 46, "r²SCAN": 47}, "Huang_Rhys_factor": {"HSE06": 78.0, "DD-r²SCAN": 88.0, "HISS": 93.0, "r²SCAN": 73.0}}], "electron_capture": {"reaction": "Al_Si–O_i(-1) + e⁻ → Al_Si–O_i(-2)", "centre": "repulsive", "energy_released_eV": {"HSE06": 2.15, "DD-r²SCAN": 2.97, "HISS": 2.5, "r²SCAN": 2.21}, "barrier_rests_on_an_extended_curve_in": "DD-r²SCAN, HISS and r²SCAN", "Marcus's_barrier_eV": {"HSE06": 0.12, "DD-r²SCAN": 0.04, "HISS": 0.13, "r²SCAN": 0.05}, "absorbed_light_that_frees_the_carrier_eV": {"HSE06": 5.16, "DD-r²SCAN": 6.18, "HISS": 6.04, "r²SCAN": 4.65}, "direct_multiphonon_cross_section_at_300_K_cm²": {"HSE06": 1.4e-21, "DD-r²SCAN": 5.5e-20, "HISS": 9.9e-22, "r²SCAN": 1e-20}, "its_range_among_the_hybrids_in_decades": 1.7, "in_HSE06": {"coupling_eV_per_u½Å": 0.0077, "coupling_taken_at": "Al_Si–O_i(-2)", "Sommerfeld_factor_at_300_K": 0.0019, "coefficient_at_300_K_cm³_per_s": 1.9e-14, "cross_section_cm²": {"150 K": 1.1e-22, "450 K": 8.7e-21}, "its_activation_energy_near_300_K_eV": 0.11}}, "hole_capture": {"reaction": "Al_Si–O_i(-2) + h⁺ → Al_Si–O_i(-1)", "centre": "attractive", "energy_released_eV": {"HSE06": 3.61, "DD-r²SCAN": 3.98, "HISS": 4.12, "r²SCAN": 2.78}, "barrier_on_the_curves_eV": {"r²SCAN": 0.05}, "Marcus's_barrier_eV": {"HSE06": 0.0, "DD-r²SCAN": 0.01, "HISS": 0.0, "r²SCAN": 0.0}, "emitted_light_eV": {"HSE06": 0.6, "DD-r²SCAN": 0.77, "HISS": 0.59, "r²SCAN": 0.34}, "doubts_on_the_cross_section": "In HSE06, HISS and r²SCAN the curves cross close to the minimum at which the coupling was taken, where a coupling that is linear in the move vanishes, so the cross-section may be off tenfold or more, mostly by being too small. A value over 4.2e-14 cm² passes what s-wave scattering allows at 300 K, so it only shows that the capture is very fast.", "direct_multiphonon_cross_section_at_300_K_cm²": {"HSE06": 2.6e-14, "DD-r²SCAN": 8.2e-15, "HISS": 2.6e-14, "r²SCAN": 5.6e-14}, "its_range_among_the_hybrids_in_decades": 0.5, "in_HSE06": {"coupling_eV_per_u½Å": 0.13, "coupling_taken_at": "Al_Si–O_i(-2)", "Sommerfeld_factor_at_300_K": 41.0, "coefficient_at_300_K_cm³_per_s": 3e-07, "cross_section_cm²": {"150 K": 3.2e-14, "450 K": 2.9e-14}, "its_activation_energy_near_300_K_eV": 0.0}}, "agreement_between_methods": {"the_level_lies": {"in the gap's upper half": "HSE06, DD-r²SCAN, HISS and r²SCAN"}, "the_lower_barrier_on_the_curves_is": {"the hole's": "HSE06, HISS and r²SCAN", "the electron's": "DD-r²SCAN"}, "the_electron's_capture_is": {"not inverted": "HSE06, DD-r²SCAN, HISS and r²SCAN"}, "the_hole's_capture_is": {"inverted": "HSE06, DD-r²SCAN, HISS and r²SCAN"}, "range_of_λ_among_the_hybrids_as_percent_of_its_mean": 15}, "atoms_in_HSE06": {"orbital_that_takes_the_carrier": "By Löwdin's projections at x = 0.4 and one k-point, which can make like atoms differ, it has 53% on O1 (mostly p) and 35% on N1 (mostly p), and 1% on the half of the atoms that is furthest from the defect.", "bonds_and_near_distances_that_change_most_Å_from_-1_to_-2": ["N1–O1 1.479 → 2.262", "N4–Al1 1.874 → 2.012", "N1–Al1 1.953 → 1.868", "Si2–N1 1.743 → 1.683", "N1–Si1 1.742 → 1.683", "Si3–N6 1.746 → 1.777"], "columns": "atom | place at x = 0, in Å from the defect's middle | move to x = 1, in Å | moments at x = 0 and 1, in μB | Bader charges likewise", "nearest_atoms": ["O1 | -0.56 -0.75 0.00 | -0.47 0.15 0.00 | 0.00 0.76 | -0.88 -0.99", "Al1 | 0.56 0.75 0.00 | -0.14 -0.19 0.00 | 0.00 0.01 | 2.53 2.53", "N1 | 0.85 -1.18 0.00 | 0.30 0.02 0.00 | 0.00 0.13 | -1.63 -2.30", "N2 | -0.13 1.33 -1.60 | 0.01 0.01 0.00 | 0.00 0.00 | -2.39 -2.40", "N3 | -0.13 1.33 1.60 | 0.01 0.01 0.00 | 0.00 0.00 | -2.39 -2.40", "N4 | 2.33 1.39 0.00 | -0.05 -0.02 0.00 | 0.00 0.00 | -2.39 -2.37", "Si1 | 0.92 -2.04 1.51 | 0.03 0.04 -0.07 | 0.00 0.01 | 3.19 3.19", "Si2 | 0.92 -2.04 -1.52 | 0.03 0.04 0.07 | 0.00 0.01 | 3.19 3.19", "N5 | -2.51 1.40 0.00 | -0.03 0.05 0.00 | 0.00 0.05 | -2.38 -2.36", "Si3 | 3.66 0.37 0.00 | -0.06 -0.02 0.00 | 0.00 0.00 | 3.19 3.18", "N6 | 5.11 1.35 0.00 | -0.03 0.00 0.00 | 0.00 0.00 | -2.40 -2.39"]}, "curves_in_HSE06": {"columns": "x | Q in u½Å | the cell's energy in eV above its own minimum, of Al_Si–O_i(-1) | of Al_Si–O_i(-2). Brackets mark a point that the curve leaves out, as one charge's electrons are changing their state there or before it, and a dash one that wasn't obtained.", "points": ["-0.43 | -1.20 | 2.666 | (5.653)", "-0.34 | -0.95 | 1.453 | (4.443)", "-0.24 | -0.68 | 0.636 | (3.629)", "-0.16 | -0.44 | 0.242 | (3.238)", "0.00 | 0.00 | 0.000 | (2.991)", "0.20 | 0.56 | 0.251 | 2.197", "0.40 | 1.12 | 0.814 | 1.100", "0.60 | 1.68 | 1.499 | 0.424", "0.80 | 2.24 | 2.186 | 0.092", "1.00 | 2.79 | 2.804 | 0.000", "1.24 | 3.46 | 3.400 | 0.105", "1.58 | 4.42 | (4.129) | 0.581", "1.91 | 5.34 | – | 1.415", "2.23 | 6.23 | – | 2.606"]}, "host_crystal": {"primitive_cell_Å": ["0.0000 0.0000 -2.9061", "3.8027 -6.5865 0.0000", "-7.6055 0.0000 0.0000"], "supercell_matrix": [[0, 2, 1], [0, 1, -1], [-4, -1, 0]], "nearest_image_Å": 13.2, "means_over_directions_in_r²SCAN": {"optical_permittivity": 4.02, "static_permittivity": 7.75, "mean_longitudinal_optical_phonon_meV": 130}, "masses_of_one_band_and_valley_in_HSE06": {"electron": {"density_of_states": 0.71, "harmonic_mean": 0.47}, "hole": {"density_of_states": 1.0, "harmonic_mean": 0.96}}}, "notes_on_the_results": {"notes_with_values_in_HSE06_unless_they_name_another_method": ["At the other charge's structure Al_Si–O_i(-1) has a lower electronic state than the one whose values are given: by 0.50 eV in HSE06 (net spin 2 μB), 0.79 eV in DD-r²SCAN (net spin 2 μB), 0.77 eV in HISS (net spin 2 μB) and 0.39 eV in r²SCAN (net spin 2 μB).", "This Al_Si–O_i(-2) lies 0.30 eV above the lowest that was found at that charge, and so is metastable. The level between the two charges' lowest states is at 3.31 eV from the valence band's edge.", "Al_Si–O_i(-2) is never the lowest charge (a negative U), by at least 0.34 eV: -1 and -3 are equal at 2.97 eV from the valence band's edge.", "In the search for starts this pair at -2 lay above its separated parts at every Fermi level, so there it isn't bound, and would last only while they can't move."]}, "run_times": ["HSE06 relaxation and search for lower electronic states in our DFT code, 4 runs (169 atoms): 18 to 32 s each on one H100.", "HSE06 in our DFT code: both charges' relaxations, the points of both curves, and the searches for lower electronic states (169 atoms): 203 s on one H100.", "HSE06 relaxation of the perfect supercell, and band edges in the primitive cell, in our DFT code (168 atoms): 12 s on one H200.", "HSE06 electron–phonon couplings with the band edges in our DFT code (169 atoms): 92 s on one H100.", "DD-r²SCAN in our DFT code: both charges' relaxations, the points of both curves, and the searches for lower electronic states (169 atoms): 306 s on one H100.", "DD-r²SCAN relaxation of the perfect supercell, and band edges in the primitive cell, in our DFT code (168 atoms): 16 s on one H200.", "HISS in our DFT code: both charges' relaxations, the points of both curves, and the searches for lower electronic states (169 atoms): 294 s on one H100.", "HISS relaxation of the perfect supercell, and band edges in the primitive cell, in our DFT code (168 atoms): 27 s on one H200.", "r²SCAN in our DFT code: both charges' relaxations, the points of both curves, and the searches for lower electronic states (169 atoms): 1,062 s on 32 vCPUs (Intel Xeon Platinum 8488C).", "r²SCAN relaxation of the perfect supercell, and band edges in the primitive cell, in our DFT code (168 atoms): 9 s on 32 vCPUs (AMD EPYC)."]}